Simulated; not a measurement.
{"formula": "CaPtCuGa2", "space_group": "I-4m2", "property": "electric field gradients and quadrupole couplings", "method": {"name": "r²SCAN", "program": "dft", "known_error": "These runs use's own PAW data, which differ from the ground state's."}, "notes": ["The gradients are for atoms at rest. Vzz is the tensor's principal value of largest size. A coupling is the size of eQVzz/h, for the isotope's tabulated quadrupole moment Q (Stone, IAEA, INDC(NDS)-0833, 2021).", "Spin–orbit coupling is left out, which can move the gradients at and beside Pt. In our tests it moved some heavy elements' by next to nothing, and Bi's in Bi₂Se₃ by over half.", "We haven't compared a gradient at Pt with measurement, so the known error doesn't cover it."], "caution": "Some of these results are doubtful; see the notes after them.", "values": {"sites": {"Ca": {"Vzz_1e21_V_per_m2": -0.91, "asymmetry": 0.0, "isotope": "43Ca", "quadrupole_coupling_size_MHz": 0.894, "highest_NQR_line_MHz": 0.192}, "Pt": {"Vzz_1e21_V_per_m2": -3.63, "asymmetry": 0.0, "Vzz_axis": "along c"}, "Cu": {"Vzz_1e21_V_per_m2": 1.59, "asymmetry": 0.0, "isotope": "63Cu", "quadrupole_coupling_size_MHz": 8.46, "highest_NQR_line_MHz": 4.23}, "Ga": {"Vzz_1e21_V_per_m2": -3.55, "asymmetry": 0.45, "isotope": "69Ga", "quadrupole_coupling_size_MHz": 14.7, "highest_NQR_line_MHz": 7.57}}}, "structure": {"cell": {"a": 4.19, "c": 10.368}, "sites": [["Ca", "2a", 0, 0, 0], ["Pt", "2c", 0, 0.5, 0.25], ["Cu", "2d", 0, 0.5, 0.75], ["Ga", "4e", 0, 0, 0.377]], "relaxed_in": "r²SCAN", "starting_structure": "a calculated one from the Alexandria database"}, "ground_state": {"method": "r²SCAN", "program": "dft", "energy_above_hull_meV_per_atom": 70, "magnetic_order": "none"}, "notes_on_the_results": {"notes": ["By Löwdin's projections in the DFT code, Pt's d orbitals hold 9.04 electrons, and dxy + dx²−y² − (dxz + dyz)/2 − dz² is −0.05, with z along the axis of Vzz. These counts move charge from anions to cations, so they compare only between sites with like neighbours, and to about 0.03 electron. A positive imbalance makes Vzz more positive, but uneven p orbitals, which aren't counted, often outweigh it.", "The gradient at Pt is what is left of large parts that cancel.", "At Ca, Cu and Ga, a coarser mesh of k-points may change the gradient by up to a quarter, or by 0.04 × 10²¹ V/m² where it is small."]}, "run_times": {"this_property": ["r²SCAN single point with electric field gradients (5 atoms, 4,608 k-points): 39 s on 4 vCPUs (Intel Xeon).", "r²SCAN single point with electric field gradients on a coarser k-mesh as a check (5 atoms, 2,025 k-points): 46 s on 4 vCPUs (Intel Xeon).", "r²SCAN single point (5 atoms, 972 k-points): 34 s on 4 vCPUs (Intel Xeon).", "Together these used 7.9 vCPU-minutes."]}}